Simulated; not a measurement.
{"material": "amorphous SiO₂/largely crystalline HfO₂ with an oxide layer of 75% Lu and 25% Ti", "family": "dipole layers between amorphous silica and largely crystalline hafnia", "design": {"dopant": "Lu", "codopant": "Ti", "share": 25}, "added_cations_1e14_per_cm2": {"Lu": 5.44, "Ti": 1.81}, "method": "Learned potentials made this structure. NEP89 quenched the two films, and PET-MAD relaxed them, and then, with every mass set to 25 u, melted the middle of the stack at 5000 K, held it at 3200 K for 4.5 ps, cooled it to 1400 K in 9 ps and then to 100 K, and relaxed it. r²SCAN at 500 eV (PAW, Γ point, dipole correction) then relaxed it for up to 12 steps, towards 0.12 eV/Å. Atoms tagged 0 stayed where the potentials put them, and those tagged 2 moved as one body. The undoped stacks' and crystalline oxides' values were calculated beforehand in the DFT code, with the same PAW files. A threshold shift is the vacuum step of a blank, which is the same stack with a layer of HfO₂, less this stack's.", "check_against_measurements": "This method missed its check: for six elements, differences between mean shifts were 0.32 V off, where 0.25 was allowed and predicting no change gives 0.44. That supports a large change's direction, and not its size. The other quantities are unchecked. No measured shift was compared for Lu. Measured with Ti alone, in other stacks: about +0.25 V for 1 nm of its oxide (Maeng et al., Applied Physics Letters 96, 082905, 2010).", "limits": "There is no silicon channel, gate metal or fixed charge, and the layer was put at the interface by hand. The potentials have no explicit long-range electrostatics. PET-MAD's energies favour large dipoles more than r²SCAN's do, so it probably exaggerates differences between layers. The slab's free faces can set its gap. The melt's height is fixed by an assumed volume for each oxide, which the added thickness mostly repeats.", "note": "This is one small glass. Its step scatters from glass to glass by 0.6 to 1.2 V, depending on the layer, so only the mean of many is a prediction. A state's shares are as the DFT code divides it among the atoms, and another division would give other shares.", "zero_of_the_shifts": "The blank only adds HfO₂ to HfO₂, which should shift nothing, yet its vacuum step lies 0.26 ± 0.05 V from that of the stack with no layer, for an unknown cause. So the zero of these shifts is unsure by about that much, and those from the blank were mostly more negative than the measured ones. This layer's mean shift is negative from the blank and positive from the stack with no layer, so the calculation doesn't show which way it moves a threshold.", "threshold_shift_of_all_cells_V": {"mean": -0.221, "standard_error": 0.071, "cells": 128, "mean_from_the_stack_with_no_layer": 0.044}, "r2SCAN": {"vacuum_step_hafnia_less_silica_eV": -0.293, "slab_gap_eV": 3.345, "highest_filled_state_shares": {"Si": 0.0, "O": 0.95, "Hf": 0.04, "Ti": 0.0, "Lu": 0.02}, "lowest_empty_state_shares": {"Si": 0.01, "O": 0.2, "Hf": 0.03, "Ti": 0.76, "Lu": 0.01}, "threshold_shift_V": -1.18, "largest_force_left_eV_per_angstrom": 0.286, "dopants": {"Lu": {"effective_coordination_number": 5.06, "oxygen_bond_angstrom": 2.192, "share_of_its_oxygens_on_Si": 0.44, "share_of_its_oxygens_on_Hf": 0.52}, "Ti": {"effective_coordination_number": 4.24, "oxygen_bond_angstrom": 1.843, "share_of_its_oxygens_on_Si": 0.44, "share_of_its_oxygens_on_Hf": 0.33}}, "Si_O_Si_bridges": 41, "oxygens_on_one_Si": 14, "O_O_bonds": 0}, "structure_from_the_learned_potentials": {"cell_angstrom": [10.5, 10.5, 29.0], "elements": "Si Si O O O O O Si O O Si O O O Si O O O Si O O Si Si O O O O Si O O O O Si O Si O Si O Si O O O O O Si O Si Si Si O O Si Si O O O O O O Si O O O O O Si O Si Si O Si O O O O Hf O Hf Hf Hf O O O O O O Hf Hf Hf O O O Hf Hf Hf O O O O O Hf O O O O Hf Hf O O Hf O Hf O O O Hf Hf O O O Hf Hf O O Hf O Hf Hf O Hf O Hf O O O O O O O O O O O O Ti O O O O Lu O O O Lu O Lu Lu Ti O O O Lu O Lu O", "tags": "000111010100000011001001000110110001111011011111100000000101101100010110222122122112112112122112112122221111222212121212121111222122111111112222111111111111111111111", "positions_angstrom": [[7.484, 8.54, 6.274], [7.099, 0.85, 6.263], [1.597, 6.34, 5.932], [5.418, 1.331, 12.221], [9.269, 7.643, 17.556], [7.879, 8.037, 10.408], [4.735, 9.194, 8.941], [1.892, 7.614, 11.342], [6.748, 2.186, 5.396], [8.373, 10.114, 11.709], [2.865, 2.581, 6.399], [6.34, 3.605, 7.507], [8.898, 7.745, 6.321], [1.711, 3.65, 5.962], [1.023, 4.974, 6.573], [5.766, 0.5, 7.162], [5.127, 5.983, 16.637], [6.795, 3.608, 11.759], [5.43, 6.338, 6.038], [4.28, 2.982, 5.759], [3.55, 0.877, 10.389], [6.027, 9.98, 8.413], [9.657, 0.68, 8.093], [8.23, 1.871, 13.633], [5.428, 6.012, 7.653], [2.886, 7.628, 7.889], [1.308, 4.886, 8.175], [3.291, 5.406, 12.917], [1.241, 6.43, 10.458], [9.919, 5.189, 6.382], [6.895, 0.07, 9.693], [9.063, 4.294, 13.07], [6.574, 5.019, 8.29], [10.076, 2.051, 8.887], [5.82, 3.424, 5.966], [1.71, 2.792, 10.226], [3.962, 0.712, 12.026], [4.582, 4.9, 12.068], [9.546, 2.746, 13.17], [6.456, 7.503, 5.608], [4.087, 9.827, 12.933], [10.112, 4.498, 9.959], [7.07, 8.876, 7.822], [2.959, 6.85, 12.285], [5.442, 4.181, 10.944], [6.26, 5.021, 9.842], [7.494, 4.69, 12.892], [4.817, 9.483, 14.401], [8.218, 9.551, 10.176], [3.097, 2.569, 7.999], [2.08, 8.963, 5.803], [1.762, 10.338, 6.633], [2.645, 7.499, 6.284], [8.332, 1.097, 7.283], [2.472, 10.2, 8.077], [7.482, 9.965, 5.462], [10.321, 6.966, 8.332], [2.569, 8.66, 10.299], [4.007, 6.961, 5.595], [0.463, 5.737, 9.269], [9.824, 2.376, 11.535], [2.395, 1.121, 5.878], [9.422, 10.015, 9.187], [4.439, 3.221, 10.127], [0.201, 0.15, 6.962], [9.241, 6.435, 7.211], [7.943, 5.784, 7.902], [0.091, 2.941, 10.158], [3.154, 8.936, 8.811], [0.843, 8.275, 12.367], [3.164, 2.32, 9.639], [5.884, 4.93, 5.31], [5.726, 4.346, 21.673], [5.728, 7.847, 21.667], [8.254, 0.853, 21.868], [2.813, 7.961, 19.434], [8.251, 7.851, 21.865], [4.47, 0.846, 23.251], [5.846, 2.948, 18.548], [9.719, 4.349, 23.263], [3.0, 7.843, 21.858], [0.391, 4.243, 18.398], [1.88, 9.613, 20.073], [0.479, 0.859, 21.669], [6.323, 0.768, 18.036], [9.894, 6.202, 19.628], [4.471, 4.344, 23.256], [8.267, 0.907, 19.095], [3.164, 6.816, 16.043], [5.76, 2.598, 23.631], [6.157, 3.074, 16.602], [0.475, 4.347, 21.68], [9.72, 7.85, 23.252], [5.188, 4.372, 15.387], [9.294, 4.225, 19.593], [3.32, 2.592, 23.685], [0.541, 9.44, 15.074], [9.738, 2.204, 19.716], [0.511, 9.601, 23.614], [7.29, 9.566, 19.926], [1.888, 9.597, 22.146], [0.478, 7.845, 21.669], [3.004, 0.85, 21.86], [3.321, 9.594, 23.672], [7.203, 6.135, 12.389], [0.855, 0.847, 19.566], [6.046, 6.112, 18.505], [2.537, 5.111, 17.159], [8.57, 6.104, 23.684], [9.723, 0.85, 23.254], [5.73, 0.857, 21.671], [1.884, 2.597, 22.159], [6.759, 4.39, 14.29], [5.759, 9.598, 23.618], [3.844, 2.432, 18.016], [7.136, 6.099, 22.156], [3.374, 0.853, 16.902], [8.251, 4.35, 21.876], [8.765, 1.587, 17.276], [3.321, 6.099, 23.682], [8.918, 7.932, 19.545], [7.138, 9.601, 22.155], [1.948, 2.554, 19.998], [1.231, 6.721, 15.312], [2.604, 4.199, 18.933], [7.165, 2.432, 19.987], [4.468, 7.844, 23.246], [1.883, 6.094, 22.158], [8.572, 9.6, 23.683], [5.712, 9.358, 18.651], [0.51, 6.101, 23.63], [7.136, 2.6, 22.161], [2.132, 1.305, 15.401], [2.083, 7.677, 17.65], [3.83, 9.829, 18.183], [6.306, 8.815, 14.154], [7.329, 6.692, 19.917], [6.585, 8.07, 17.497], [9.73, 9.971, 19.335], [1.409, 0.712, 17.669], [8.572, 2.599, 23.69], [5.759, 6.098, 23.623], [0.512, 2.596, 23.633], [3.0, 4.346, 21.874], [0.418, 7.987, 14.171], [4.743, 4.606, 19.034], [2.247, 6.037, 19.898], [3.877, 5.735, 14.412], [2.141, 4.304, 13.093], [0.011, 0.788, 15.933], [9.106, 7.632, 14.138], [3.827, 8.504, 15.239], [2.732, 1.546, 12.675], [7.341, 1.447, 11.706], [4.732, 7.572, 19.226], [7.134, 1.27, 15.776], [0.475, 6.234, 17.536], [2.295, 2.602, 14.019], [8.491, 10.209, 15.648], [3.895, 3.04, 14.787], [5.02, 0.281, 15.459], [7.684, 8.092, 12.562], [7.482, 4.522, 18.506], [7.995, 8.299, 15.867], [0.24, 2.415, 14.189]]}, "structure_after_r2SCAN": {"cell_angstrom": [10.5, 10.5, 29.0], "elements": "Si Si O O O O O Si O O Si O O O Si O O O Si O O Si Si O O O O Si O O O O Si O Si O Si O Si O O O O O Si O Si Si Si O O Si Si O O O O O O Si O O O O O Si O Si Si O Si O O O O Hf O Hf Hf Hf O O O O O O Hf Hf Hf O O O Hf Hf Hf O O O O O Hf O O O O Hf Hf O O Hf O Hf O O O Hf Hf O O O Hf Hf O O Hf O Hf Hf O Hf O Hf O O O O O O O O O O O O Ti O O O O Lu O O O Lu O Lu Lu Ti O O O Lu O Lu O", "tags": "000111010100000011001001000110110001111011011111100000000101101100010110222122122112112112122112112122221111222212121212121111222122111111112222111111111111111111111", "positions_angstrom": [[7.484, 8.54, 6.274], [7.099, 0.85, 6.263], [1.597, 6.34, 5.932], [5.585, 1.348, 11.939], [9.436, 8.236, 17.448], [7.86, 8.029, 10.404], [4.735, 9.194, 8.941], [1.82, 7.71, 11.296], [6.748, 2.186, 5.396], [8.445, 10.135, 11.656], [2.865, 2.581, 6.399], [6.34, 3.605, 7.507], [8.898, 7.745, 6.321], [1.711, 3.65, 5.962], [1.023, 4.974, 6.573], [5.766, 0.5, 7.162], [5.268, 6.457, 16.452], [6.746, 3.693, 11.749], [5.43, 6.338, 6.038], [4.28, 2.982, 5.759], [3.487, 0.954, 10.372], [6.027, 9.98, 8.413], [9.657, 0.68, 8.093], [8.313, 2.025, 13.531], [5.428, 6.012, 7.653], [2.886, 7.628, 7.889], [1.308, 4.886, 8.175], [3.289, 5.617, 12.873], [1.235, 6.445, 10.464], [9.919, 5.189, 6.382], [6.931, 0.068, 9.659], [8.959, 4.467, 13.075], [6.574, 5.019, 8.29], [10.076, 2.051, 8.887], [5.82, 3.424, 5.966], [1.704, 2.906, 10.198], [4.058, 0.928, 11.95], [4.485, 5.018, 11.953], [9.574, 2.963, 13.11], [6.456, 7.503, 5.608], [4.064, 10.126, 12.93], [10.059, 4.544, 9.892], [7.07, 8.876, 7.822], [2.934, 7.052, 12.25], [5.403, 4.246, 10.918], [6.271, 5.061, 9.836], [7.34, 4.706, 12.967], [4.97, 9.927, 14.334], [8.234, 9.535, 10.153], [3.097, 2.569, 7.999], [2.08, 8.963, 5.803], [1.762, 10.338, 6.633], [2.645, 7.499, 6.284], [8.332, 1.097, 7.283], [2.472, 10.2, 8.077], [7.482, 9.965, 5.462], [10.321, 6.966, 8.332], [2.515, 8.728, 10.262], [4.007, 6.961, 5.595], [0.471, 5.762, 9.261], [9.851, 2.528, 11.505], [2.395, 1.121, 5.878], [9.434, 9.989, 9.154], [4.433, 3.29, 10.067], [0.201, 0.15, 6.962], [9.241, 6.435, 7.211], [7.943, 5.784, 7.902], [0.096, 3.014, 10.099], [3.154, 8.936, 8.811], [0.737, 8.424, 12.232], [3.149, 2.392, 9.627], [5.884, 4.93, 5.31], [5.907, 5.027, 21.47], [5.91, 8.528, 21.463], [8.435, 1.534, 21.664], [2.977, 8.636, 19.222], [8.432, 8.532, 21.661], [4.651, 1.528, 23.047], [5.918, 3.57, 18.568], [9.9, 5.03, 23.059], [3.181, 8.524, 21.654], [0.531, 4.878, 18.289], [2.065, 10.302, 19.857], [0.66, 1.54, 21.465], [6.487, 1.408, 17.92], [10.007, 6.828, 19.524], [4.652, 5.026, 23.052], [8.424, 1.556, 18.879], [3.28, 7.282, 15.892], [5.941, 3.28, 23.427], [6.263, 3.662, 16.666], [0.656, 5.028, 21.476], [9.901, 8.531, 23.048], [5.093, 4.715, 15.456], [9.414, 4.848, 19.467], [3.501, 3.274, 23.481], [0.26, 9.695, 14.987], [9.893, 2.837, 19.53], [0.692, 10.282, 23.41], [7.468, 10.2, 19.711], [2.069, 10.278, 21.942], [0.659, 8.526, 21.465], [3.185, 1.531, 21.656], [3.502, 10.276, 23.468], [6.966, 6.196, 12.676], [1.0, 1.522, 19.379], [6.208, 6.742, 18.317], [2.73, 5.63, 17.025], [8.751, 6.786, 23.48], [9.904, 1.532, 23.05], [5.912, 1.538, 21.468], [2.065, 3.278, 21.955], [6.58, 4.132, 14.274], [5.94, 10.279, 23.414], [3.97, 3.043, 17.996], [7.317, 6.78, 21.952], [3.467, 1.529, 16.687], [8.432, 5.031, 21.673], [8.932, 2.264, 17.068], [3.502, 6.781, 23.478], [9.079, 8.58, 19.428], [7.319, 10.282, 21.951], [2.091, 3.202, 19.847], [1.33, 7.125, 15.185], [2.78, 4.825, 18.831], [7.391, 3.109, 19.835], [4.65, 8.525, 23.042], [2.064, 6.775, 21.955], [8.754, 10.281, 23.479], [5.867, 9.989, 18.433], [0.691, 6.782, 23.426], [7.317, 3.282, 21.957], [2.196, 1.312, 15.085], [2.265, 8.256, 17.442], [4.002, 10.512, 17.935], [6.424, 9.239, 13.993], [7.461, 7.379, 19.733], [6.692, 8.655, 17.28], [9.904, 10.633, 19.081], [1.555, 1.509, 17.459], [8.753, 3.28, 23.486], [5.94, 6.779, 23.419], [0.693, 3.278, 23.429], [3.181, 5.027, 21.67], [0.365, 8.236, 14.063], [4.865, 5.289, 18.927], [2.365, 6.731, 19.688], [3.958, 6.02, 14.306], [2.135, 4.551, 13.167], [0.035, 1.142, 15.86], [9.081, 7.744, 14.082], [4.046, 8.944, 15.216], [3.112, 2.073, 12.605], [7.516, 1.52, 11.593], [4.88, 8.235, 19.038], [7.211, 1.932, 15.641], [0.625, 6.831, 17.478], [2.326, 2.808, 14.013], [8.453, 10.767, 15.693], [3.675, 3.315, 15.228], [5.193, 0.803, 15.257], [7.64, 8.132, 12.556], [7.616, 5.192, 18.381], [8.201, 8.81, 15.761], [0.286, 2.683, 14.121]]}, "run_times": ["melt and quench of 2 cells with the learned potential PET-MAD, 64 runs (165 atoms): 2,186 to 5,502 s each on 4 vCPUs (AMD EPYC, Intel Xeon).", "r²SCAN relaxation, 128 runs (165 atoms): 105 to 862 s each on 16 vCPUs (AMD EPYC, Intel Xeon).", "HSE06 single point, 4 runs (165 atoms): 472 to 562 s each on 16 vCPUs (AMD EPYC)."]}